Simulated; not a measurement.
{"material": "amorphous Zr₅₆La₃₄Y₁₀ oxide", "family": "amorphous high-κ oxides", "design": {"base": "Zr", "second": "Y", "second_percent": 10, "third": "La", "third_percent": 34, "fourth": null, "fourth_percent": 0, "nitrogen": 0}, "nominal_atomic_percent": {"La": 12.23, "O": 64.03, "Y": 3.6, "Zr": 20.14}, "method": "The learned potential PET-MAD-S 1.6 cooled 6 melts of about 101 atoms (starting temperature 3900 to 4300 K) at 85 to 95 K/ps, with its pressure corrected to DFT's, to 45% of their starting temperature, and then to 300 K in a few ps. r²SCAN+rVV10 then relaxed each glass's atoms and volume at 0 K. Springs kept the hot anions from pairing. So fast a quench leaves more disorder than a real glass has, and the composition may really crystallise or unmix. VASP then calculated the cells in r²SCAN+rVV10 at one k-point, without spin. A cell counts as relaxed if no force is over 0.15 eV/Å. A learned potential proposes how the ions follow a strain or a field, and directions in which it slides are pinned. That can leave one cell's modulus a fifth too high. The moduli are Voigt's averages, an upper bound. Neighbours are counted within 1.32 times the cation's usual distance to its three nearest anions, and their means are over the cations. The mean bond length averages each kind of bond's median. The formation energy is from the elements' crystals and molecules, whose runs had their own cutoff and k-meshes, with no correction. The electrons' responses are plain r²SCAN's. The spectrum is of independent electrons on a finer mesh, with the empty bands raised by HSE06's shift. Tauc's line is fitted where α is 30,000 to 200,000 per cm, and no gap is given where it ends well below the cells' lowest transitions. The index is at 633 nm, from ε∞ in a finite field, with that spectrum's dispersion.", "check_against_measurements": {"summary": "Against measurements on dense films and bulk glasses of oxides and oxynitrides, this method's mean error, and its root-mean-square error in a change, were: density 1% low and 5% (45 cases); Young's modulus 18% low and 21% (29 cases); index 1% high and 3% (34 cases); dielectric constant κ 3% low and 37% (76 cases); Tauc gap 13% low and 23% (31 cases, and 1 with no value). Over amorphous materials of all sorts, they were 1% high and 2% for 50 bond lengths, and 1% high and 13% for 53 coordination numbers. No formation energy or thermal conductivity was compared.", "properties": {"density": {"bar": "met", "least_change_taken_as_resolved": "12%"}, "Young's modulus": {"bar": "missed, with an error in a change of 21% (23% among films), against a bar of 11% and 64% for predicting no change", "least_change_taken_as_resolved": "26%"}, "refractive index": {"bar": "missed, with an error in a change of 4.1% among films, against a bar of 3.5% and 19% for predicting no change", "least_change_taken_as_resolved": "7%"}, "dielectric constant κ": {"bar": "missed, with an error in a change of 37% (45% among films), against a bar of 15% and 90% for predicting no change", "least_change_taken_as_resolved": "57%"}, "Tauc gap": {"bar": "missed, with an error in a change of 23%, against a bar of 9% and 39% for predicting no change", "least_change_taken_as_resolved": "26%"}, "mean bond length": {"bar": "missed, with an error in a change of 2.7% among films, against a bar of 2% and 22% for predicting no change", "least_change_taken_as_resolved": "4%"}, "mean coordination number": {"bar": "missed, with an error in a change of 13% (15% among films), against a bar of 10% and 69% for predicting no change", "least_change_taken_as_resolved": "17%"}}}, "known_limit": "In the comparison with measurements, five of nine films with much La or Zr had a calculated κ of 1.6 to 1.8 times the measured one, though two of LaLuO₃ had a third too little. So a rise in κ that comes from adding either may not be real.", "density_g_per_cm3": {"mean": 5.707, "standard_error": 0.037, "cells": 6}, "youngs_modulus_gpa": {"mean": 117.071, "standard_error": 6.675, "cells": 6}, "refractive_index": {"mean": 2.103, "standard_error": 0.007, "cells": 4}, "static_dielectric_constant": {"mean": 22.499, "standard_error": 0.766, "cells": 4}, "tauc_gap_ev": {"mean": 5.311, "standard_error": 0.038, "cells": 4}, "mean_coordination": {"mean": 6.578, "standard_error": 0.058, "cells": 6}, "mean_bond_length_angstrom": {"mean": 2.284, "standard_error": 0.005, "cells": 6}, "formation_energy_ev_per_atom": {"mean": -3.737, "standard_error": 0.007, "cells": 6}, "reuss_lower_bound_on_youngs_modulus_gpa": 109.94, "neighbours": {"La": {"O": {"number": 7.365, "median_distance_angstrom": 2.509}}, "O": {"La": {"number": 1.405, "median_distance_angstrom": 2.509}, "Y": {"number": 0.384, "median_distance_angstrom": 2.322}, "Zr": {"number": 1.907, "median_distance_angstrom": 2.11}}, "Y": {"O": {"number": 6.773, "median_distance_angstrom": 2.322}}, "Zr": {"O": {"number": 6.066, "median_distance_angstrom": 2.11}}}, "spectrum": {"note": "Near and below the gap it includes the defect states that so fast a quench leaves.", "photon_energy_ev": [4.3, 4.8, 5.3, 5.8, 6.3, 6.8, 7.3, 7.8, 8.3], "epsilon_2": [0.0, 0.0, 0.039, 0.464, 1.773, 3.601, 5.021, 5.413, 5.298]}, "notes_on_the_results": {"remarks": ["HSE06's highest filled and lowest empty levels at Γ, which may be a defect's, lie 4.99, 5.05, 5.10, 5.14 eV apart in the cells. It puts the six levels on each side of the gap 1.12 eV further apart, on average, than r²SCAN does.", "Tauc's line is fitted to the cells' mean r²SCAN spectrum of independent electrons, raised by that much, where α is 30,000 to 200,000 cm⁻¹. α first reaches 10,000 cm⁻¹ at 5.45 eV and 100,000 cm⁻¹ at 6.00 eV.", "The cells' own indices are 2.113, 2.086, 2.094, 2.116, and those cells' mean density is 5.694 g/cm³."]}, "run_times": ["melt and quench on the learned potential PET-MAD-S 1.6 (with VASP's single points, to correct its pressure), 6 runs (100 to 103 atoms): 6,894 to 12,131 s each on 4 vCPUs (AMD EPYC, Intel Xeon).", "r²SCAN+rVV10 relaxation in VASP, 6 runs (100 to 103 atoms): 515 to 2,996 s each on 16 vCPUs (AMD EPYC, Intel Xeon).", "r²SCAN response to a field in VASP, 4 runs (100 to 103 atoms): 3,515 to 6,155 s each on 16 vCPUs (AMD EPYC).", "r²SCAN+rVV10 force constants in VASP, 4 runs (100 to 103 atoms): 738 to 1,758 s each on 16 vCPUs (AMD EPYC, Intel Xeon).", "r²SCAN+rVV10 elastic constants in VASP, 6 runs (100 to 103 atoms): 1,311 to 3,487 s each on 16 vCPUs (AMD EPYC).", "HSE06 levels in VASP, 4 runs (100 to 103 atoms): 334 to 609 s each on 16 vCPUs (AMD EPYC).", "r²SCAN optical spectrum in VASP, 4 runs (100 to 103 atoms): 817 to 1,560 s each on 16 vCPUs (AMD EPYC, Intel Xeon)."]}